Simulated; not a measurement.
{"material": "amorphous Zn₅₀Ga₂₇Si₁₇Ge₆ oxide", "nominal_atomic_percent": {"Ga": 11.42, "Ge": 2.54, "O": 57.72, "Si": 7.19, "Zn": 21.14}, "how_its_cells_were_made": "The learned potential PET-MAD-S 1.6 cooled 6 melts of about 98 atoms (starting temperature 2800 to 3300 K) at 61 to 73 K/ps, with its pressure corrected to DFT's, to 45% of their starting temperature, and then to 300 K in a few ps. VASP, in r²SCAN+rVV10 without spin, then relaxed each glass's atoms and volume at 0 K. Springs kept the hot anions from pairing. So fast a quench leaves more disorder than a real glass has, and the composition may really crystallise or unmix.", "cell": "Number 5 of 6. One cell's values scatter about the glass's.", "atoms_in_the_cell": {"Ga": 10, "Ge": 3, "O": 55, "Si": 7, "Zn": 20}, "structure": {"method": "A learned potential's quench, last relaxed in r²SCAN+rVV10 by our DFT code.", "cubic_cell_side_angstrom": 10.423, "positions_angstrom": {"Ga": [[0.7, 4.86, 8.83], [3.31, 4.31, 10.01], [4.7, 9.18, 1.82], [9.55, 0.67, 1.48], [2.86, 3.73, 6.72], [8.37, 9.76, 6.92], [2.85, 1.22, 5.17], [6.87, 1.86, 6.28], [5.02, 7.71, 9.14], [3.5, 8.23, 4.82]], "Ge": [[5.6, 4.6, 7.69], [6.18, 7.01, 3.67], [4.76, 0.31, 8.28]], "O": [[6.28, 7.94, 2.2], [0.0, 9.6, 2.06], [9.43, 4.28, 1.21], [3.17, 0.23, 8.98], [1.68, 4.16, 5.31], [1.43, 8.91, 6.92], [2.82, 1.95, 6.76], [9.63, 9.6, 5.59], [10.14, 5.95, 3.64], [7.17, 5.43, 0.51], [9.41, 7.4, 0.86], [8.04, 4.35, 4.11], [8.04, 8.04, 7.31], [6.14, 2.15, 4.58], [0.7, 9.16, 9.96], [1.43, 7.54, 1.53], [2.4, 5.17, 3.1], [5.73, 2.77, 1.58], [4.19, 5.57, 0.58], [9.29, 5.54, 6.1], [1.43, 8.43, 4.38], [5.47, 0.19, 2.69], [0.03, 3.28, 8.13], [1.37, 4.97, 0.16], [7.97, 3.06, 9.83], [7.77, 6.96, 4.42], [8.81, 1.51, 2.98], [5.36, 7.82, 5.02], [2.72, 6.89, 5.94], [6.86, 8.52, 9.8], [5.43, 1.63, 7.41], [4.24, 8.39, 0.24], [2.53, 4.53, 8.32], [5.52, 5.42, 3.39], [3.18, 2.52, 3.79], [7.01, 3.85, 6.93], [3.1, 7.49, 8.53], [2.92, 2.74, 0.57], [7.97, 0.11, 0.78], [3.67, 8.05, 2.97], [5.9, 0.53, 9.75], [5.78, 6.35, 8.05], [3.77, 10.05, 5.09], [5.14, 9.08, 7.79], [9.21, 5.38, 9.22], [0.75, 6.52, 7.81], [5.02, 3.79, 9.14], [6.98, 10.35, 5.91], [0.76, 3.08, 3.0], [0.19, 1.58, 0.28], [1.12, 0.53, 4.91], [3.01, 0.06, 1.61], [8.75, 1.91, 6.27], [8.34, 0.19, 8.61], [4.55, 4.45, 6.26]], "Si": [[8.41, 4.54, 10.37], [0.81, 9.44, 5.51], [2.04, 3.73, 3.76], [0.21, 8.43, 0.88], [2.02, 7.41, 7.35], [7.31, 10.08, 9.82], [8.81, 5.71, 4.57]], "Zn": [[0.98, 3.26, 1.02], [3.12, 6.52, 1.79], [6.29, 7.81, 6.69], [5.63, 10.38, 4.6], [5.64, 4.72, 1.52], [1.92, 9.33, 2.69], [9.09, 3.75, 6.83], [2.57, 8.91, 9.77], [9.25, 3.46, 2.98], [9.58, 1.1, 4.75], [6.12, 2.49, 10.08], [7.51, 7.35, 0.79], [6.83, 1.64, 2.74], [1.39, 6.17, 4.62], [2.15, 1.0, 0.0], [9.19, 6.68, 7.74], [5.88, 4.04, 4.7], [4.03, 1.78, 2.04], [0.16, 5.89, 1.65], [9.45, 1.91, 9.04]]}}, "density": {"method": "The volume that VASP's r²SCAN+rVV10 gave after the learned potential's quench.", "known_error": "It was 4% from the measured density (root mean square) in 45 oxide glasses and dense films.", "g_per_cm3": 4.84}, "thermal_conductivity": {"method": "Calculated by the harmonic theory of Allen and Feldman, in r²SCAN+rVV10 without spin, by our plane-wave PAW DFT code. That relaxed the cell's atoms again at its volume, to 0.003 eV/Å, and found its force constants by perturbation theory, at 500 eV and Γ. They were interpolated to 4×4×4 wavevectors, with the long-ranged forces of the Born charges. A mode's diffusivity sums its couplings to the others by the heat flux, and we gave that sum's delta function a Gaussian's standard deviation of 1.2 meV, which is four spacings of the lower half of the modes. The modes have Bose–Einstein statistics, and the structure is frozen at every temperature. Anharmonicity, the long free paths of sound waves, any electrons' heat and a film's interfaces are left out.", "known_error": "It usually reads low, and it failed its check on films. For about 55 bulk oxide glasses at room temperature, it gave a median 0.8 of the measured value, and 0.65 to 1.1 for eight in ten. About a quarter of those were measured as diffusivities, which we multiplied by our own heat capacities. For 19 oxide and nitride films the median was 0.8 too, but that range was 0.5 to 1.6, and it predicted the changes between one laboratory's films no better than assuming none. In–Zn and In–Ga–Zn oxides read 0.45 to 0.75, and no oxide of Hf or Zr could be checked. Other temperatures are nearly unchecked, and the cold values can be much lower still, as Si₃N₄'s was at 100 K.", "at_300_k_w_per_m_k": 0.709, "along_x_y_and_z_at_300_k_w_per_m_k": [0.744, 0.723, 0.66], "by_temperature_w_per_m_k": {"100 K": 0.426, "150 K": 0.547, "200 K": 0.623, "250 K": 0.674, "300 K": 0.709, "400 K": 0.753, "500 K": 0.778, "600 K": 0.793}}, "dielectric_response": {"method": "Perturbation theory in r²SCAN+rVV10 by our DFT code, on a shifted 2×2×2 mesh, with the ions' part from the harmonic modes at Γ. One soft mode can dominate that part in a cell.", "known_error": "These weren't themselves checked against measurements. In 356 oxide cells both constants were a median 2% above those of a method in VASP, whose static constant erred by about 25% against measured oxides. That one was 1.6 to 1.8 times too high for five of nine films with much La or Zr, and only 0.4 to 0.6 of the four highest measured constants, those of Nb₂O₅, SrTa₂O₆, LaLuO₃ and a bismuth borate.", "electronic_dielectric_constant": 3.4, "static_dielectric_constant": 10.8, "mean_born_charges_e": {"Ga": 2.94, "Ge": 3.33, "O": -1.9, "Si": 3.17, "Zn": 2.14}}, "run_times": ["r²SCAN+rVV10 relaxation, perturbation theory with a field and Allen–Feldman sums in our DFT code (95 atoms): 509 s on 16 vCPUs (AMD EPYC)."]}